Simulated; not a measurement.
{"formula": "BaYAgSe3", "space_group": "Cmcm", "property": "dielectric response", "method": {"name": "r²SCAN perturbation theory for the field, and r²SCAN+rVV10 finite displacements for the vibrations, at 0 K", "program": "dft", "known_error": "In our tests against measurements, in r²SCAN, electronic permittivities over 5, in transition metals' compounds, were typically 16% too high (12 crystals), and static ones under 20 in those compounds were 13% off (10, mostly measured at room temperature)."}, "notes": ["The indices and the reflectance, at normal incidence, hold well below the gap and above the vibrations, and the polarisability is by Clausius and Mossotti's relation. A single permittivity is a mean over directions, and the single index and the reflectance follow from the mean electronic permittivity. The principal indices are listed lowest first, and the birefringence is their spread.", "Tensors have x along a and y in the plane of a and b, and a Born tensor is that of the atom at its site's listed position, with a row for each direction of the field. An element's sites are numbered in the structure's order.", "The listed frequencies are harmonic, at Γ and transverse, with each degenerate set given once. Stability away from Γ wasn't calculated.", "The remaining notes are on the crystal's structure and ground state.", "r²SCAN+rVV10 puts Cu's and Ag's filled d levels too high, so such a compound's gap is typically 0.6 to 1.1 eV too narrow, and can close."], "values": {"static_permittivity": 15.1, "electronic_permittivity": 6.58, "ionic_permittivity": 8.55, "refractive_index": 2.57, "principal_refractive_indices": [2.478, 2.603, 2.615], "birefringence": 0.137, "reflectance_below_the_gap": 0.193, "electronic_polarisability_Å3_per_formula_unit": 24.9, "static_permittivity_tensor": [[16.3, 0, 0], [0, 12.7, 0], [0, 0, 16.4]], "electronic_permittivity_tensor": [[6.84, 0, 0], [0, 6.14, 0], [0, 0, 6.77]], "born_charges_e": [{"site": "Ag", "mean": 0.57, "tensor": [[0.6, 0, 0], [0, 0.52, 0], [0, 0, 0.59]]}, {"site": "Ba", "mean": 2.94, "tensor": [[2.61, 0, 0], [0, 3.52, 0], [0, 0, 2.68]]}, {"site": "Y", "mean": 3.74, "tensor": [[4.44, 0, 0], [0, 2.52, -0.06], [0, -0.06, 4.26]]}, {"site": "Se1", "mean": -2.4, "tensor": [[-2.13, 0, 0], [0, -2.06, 0], [0, 0, -3.01]]}, {"site": "Se2", "mean": -2.42, "tensor": [[-2.76, 0, 0], [0, -2.25, 0.2], [0, 0.29, -2.26]]}], "infrared_active_frequencies_cm-1": [49, 62, 81, 82, 84, 88, 102, 130, 138, 150, 165, 165, 173, 183, 185, 196], "permittivity_that_each_adds": [0.31, 0.04, 0.38, 0.0, 0.09, 0.62, 1.61, 2.85, 0.01, 1.68, 0.08, 0.22, 0.18, 0.42, 0.0, 0.07], "other_optical_frequencies_cm-1": [48, 54, 60, 70, 72, 77, 93, 115, 119, 126, 130, 145, 160, 167, 172, 179, 181], "highest_polar_longitudinal_frequency_cm-1": 214}, "structure": {"cell": {"a": 4.252, "b": 14.1, "c": 10.679}, "sites": [["Ag", "4c", 0, 0.4683, 0.25], ["Ba", "4c", 0, 0.7504, 0.25], ["Y", "4a", 0, 0, 0], ["Se", "4c", 0, 0.0787, 0.25], ["Se", "8f", 0, 0.3629, 0.0494]], "relaxed_in": "r²SCAN+rVV10", "starting_structure": "a measured one from the Crystallography Open Database"}, "ground_state": {"method": "r²SCAN+rVV10", "program": "dft", "energy_above_hull_meV_per_atom": 0, "magnetic_order": "none"}, "notes_on_the_results": {"notes": ["Of the 8.55 that the ions add to the mean permittivity, 2.85 comes from the vibration at 130 cm⁻¹ (kinetic energy 56% Y and 41% Se), 1.68 from that at 150 cm⁻¹ (54% Y and 38% Se) and 1.61 from that at 102 cm⁻¹ (68% Ba and 27% Se). The lowest vibration that adds 0.1 or more is at 49 cm⁻¹ (37% Ba, 34% Se and 20% Y), and adds 0.31. The polar vibrations' mean frequency, weighted by what each adds and taken over inverse squares, is 109 cm⁻¹.", "The lowest optical vibration's kinetic energy is 53% Ag, 27% Ba and 20% Se, and the highest one's 44% Se, 44% Y and 11% Ag.", "The structure's symmetry forbids piezoelectricity."]}, "run_times": {"this_property": ["r²SCAN+rVV10 finite-difference Γ-point phonons with their ground state (12 atoms, 81 k-points): 7.5 min on 16 vCPUs (Intel Xeon).", "r²SCAN DFPT permittivity and Born charges with their ground state (12 atoms, 81 k-points, 768-point k-mesh for the field's response in a reduced basis): 7.2 min on 16 vCPUs (AMD EPYC).", "Together these used 3.9 vCPU-hours."]}}